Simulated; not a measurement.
{"material": "amorphous SiO₂/largely crystalline HfO₂ with an oxide layer of Ba", "family": "dipole layers between amorphous silica and largely crystalline hafnia", "design": {"dopant": "Ba", "codopant": null, "share": 50}, "added_cations_1e14_per_cm2": {"Ba": 7.26}, "method": "Learned potentials made this structure. NEP89 quenched the two films, and PET-MAD relaxed them, and then, with every mass set to 25 u, melted the middle of the stack at 5000 K, held it at 3200 K for 4.5 ps, cooled it to 1400 K in 9 ps and then to 100 K, and relaxed it. r²SCAN at 500 eV (PAW, Γ point, dipole correction) then relaxed it for up to 12 steps, towards 0.12 eV/Å. Atoms tagged 0 stayed where the potentials put them, and those tagged 2 moved as one body. The undoped stacks' and crystalline oxides' values were calculated beforehand in the DFT code, with the same PAW files. A threshold shift is the vacuum step of a blank, which is the same stack with a layer of HfO₂, less this stack's.", "check_against_measurements": "This method missed its check: for six elements, differences between mean shifts were 0.32 V off, where 0.25 was allowed and predicting no change gives 0.44. That supports a large change's direction, and not its size. The other quantities are unchecked. No measured shift was compared for Ba.", "limits": "There is no silicon channel, gate metal or fixed charge, and the layer was put at the interface by hand. The potentials have no explicit long-range electrostatics. PET-MAD's energies favour large dipoles more than r²SCAN's do, so it probably exaggerates differences between layers. The slab's free faces can set its gap. The melt's height is fixed by an assumed volume for each oxide, which the added thickness mostly repeats.", "note": "This is one small glass. Its step scatters from glass to glass by 0.6 to 1.2 V, depending on the layer, so only the mean of many is a prediction. A state's shares are as the DFT code divides it among the atoms, and another division would give other shares.", "zero_of_the_shifts": "The blank only adds HfO₂ to HfO₂, which should shift nothing, yet its vacuum step lies 0.26 ± 0.05 V from that of the stack with no layer, for an unknown cause. So the zero of these shifts is unsure by about that much, and those from the blank were mostly more negative than the measured ones.", "threshold_shift_of_all_cells_V": {"mean": -1.329, "standard_error": 0.079, "cells": 126, "mean_from_the_stack_with_no_layer": -1.066}, "r2SCAN": {"vacuum_step_hafnia_less_silica_eV": 0.364, "slab_gap_eV": 3.569, "highest_filled_state_shares": {"O": 0.95, "Si": 0.0, "Hf": 0.05, "Ba": 0.0}, "lowest_empty_state_shares": {"O": 0.69, "Si": 0.22, "Hf": 0.01, "Ba": 0.09}, "threshold_shift_V": -1.249, "largest_force_left_eV_per_angstrom": 0.096, "dopants": {"Ba": {"effective_coordination_number": 5.19, "oxygen_bond_angstrom": 2.682, "share_of_its_oxygens_on_Si": 0.51, "share_of_its_oxygens_on_Hf": 0.57}}, "Si_O_Si_bridges": 44, "oxygens_on_one_Si": 9, "O_O_bonds": 0}, "structure_from_the_learned_potentials": {"cell_angstrom": [10.5, 10.5, 30.0], "elements": "O Si O O O O Si O O O Si O O Si O O Si Si Si O O Si O O O Si Si O Si O O O Si O O Si Si O O Si O Si O Si O O O O Si Si O O Si O O Si O O Si O O O O O O O Si O O O Si O O O Hf O O O O O Hf O O Hf O O Hf O O O Hf O O O Hf O O O Hf O Hf O O O O O O O O O O O Hf O O Hf Hf Hf O O Hf O O Hf Hf Hf Hf Hf Hf Hf O O O Hf Hf Hf O O O O O O Hf O O O Ba Ba Ba Ba O O O Ba Ba Ba O O O Ba", "tags": "0100100010110011011101001011001101001001100010000001001000010111011011111122122211121122122121122121112221121222221121222221212221111111211112121111111111111111", "positions_angstrom": [[7.891, 5.193, 6.572], [9.234, 2.051, 10.781], [6.822, 0.282, 8.302], [1.609, 0.13, 8.252], [1.894, 1.646, 10.485], [0.536, 1.276, 6.131], [8.693, 3.921, 7.236], [8.406, 7.182, 8.273], [4.316, 8.662, 12.14], [0.491, 7.145, 8.166], [8.628, 4.915, 10.234], [7.786, 1.745, 10.12], [2.058, 3.404, 5.622], [9.74, 7.282, 9.212], [9.717, 6.1, 10.33], [6.766, 8.402, 10.114], [4.563, 2.6, 8.511], [0.29, 7.878, 14.104], [1.191, 8.188, 11.032], [7.191, 5.609, 10.468], [5.439, 8.671, 8.005], [0.173, 5.033, 15.536], [3.94, 5.146, 5.483], [1.858, 6.798, 5.893], [2.018, 9.536, 11.28], [4.308, 0.776, 6.182], [6.237, 6.934, 10.713], [9.136, 5.339, 16.025], [6.03, 9.64, 9.156], [7.02, 7.79, 6.099], [5.658, 8.566, 14.469], [3.708, 0.643, 11.937], [7.302, 1.797, 8.568], [10.294, 8.495, 10.178], [4.41, 7.724, 5.738], [0.564, 7.515, 6.569], [5.015, 7.712, 13.268], [9.622, 7.086, 5.941], [4.414, 2.258, 5.433], [3.266, 2.054, 11.273], [9.223, 8.109, 14.152], [1.221, 1.483, 9.055], [6.127, 2.892, 8.608], [3.434, 6.524, 6.219], [4.77, 6.503, 10.135], [3.928, 3.719, 7.556], [5.436, 10.142, 5.825], [4.317, 1.161, 7.774], [8.194, 6.815, 6.693], [3.628, 3.622, 5.967], [8.135, 2.38, 7.284], [0.779, 7.648, 12.522], [0.884, 2.815, 6.551], [3.536, 6.479, 7.829], [10.16, 1.643, 9.503], [1.424, 10.497, 6.63], [8.848, 4.271, 8.797], [2.868, 0.084, 5.894], [5.616, 8.594, 6.388], [9.079, 3.696, 11.227], [0.703, 9.109, 6.312], [6.274, 7.081, 12.333], [2.908, 2.98, 12.498], [5.137, 10.388, 10.246], [10.112, 3.799, 6.463], [4.108, 2.717, 10.058], [3.482, 7.169, 9.354], [1.507, 2.741, 8.068], [3.534, 8.759, 9.562], [1.091, 9.067, 14.858], [3.743, 9.693, 11.019], [2.104, 6.926, 10.346], [1.249, 4.683, 16.717], [5.097, 0.682, 18.762], [10.019, 0.67, 23.037], [8.272, 10.054, 22.75], [2.278, 8.531, 20.09], [6.52, 9.732, 24.562], [8.27, 7.331, 22.558], [8.267, 2.081, 22.551], [0.995, 2.581, 16.989], [7.26, 2.88, 16.367], [6.6, 1.057, 20.887], [4.768, 8.585, 24.139], [10.046, 7.151, 20.554], [10.084, 0.505, 20.906], [1.268, 8.587, 24.143], [1.268, 4.808, 22.753], [10.338, 0.82, 16.316], [4.768, 10.055, 22.748], [8.268, 3.332, 24.137], [9.577, 3.014, 17.49], [8.269, 4.806, 22.751], [0.389, 8.408, 17.83], [8.033, 7.331, 20.334], [3.02, 2.039, 24.506], [3.023, 7.291, 24.515], [1.074, 0.258, 18.766], [6.519, 5.92, 23.042], [2.988, 1.024, 20.9], [0.329, 9.0, 19.736], [0.216, 3.709, 14.585], [4.766, 4.807, 22.752], [6.515, 7.292, 24.51], [6.518, 2.04, 24.505], [6.086, 5.098, 17.342], [2.309, 1.283, 16.113], [4.765, 7.332, 22.555], [3.184, 6.049, 21.012], [4.766, 2.081, 22.551], [10.015, 2.038, 24.51], [1.268, 10.056, 22.75], [3.018, 0.67, 23.036], [1.265, 7.334, 22.56], [4.441, 6.686, 18.856], [8.457, 2.344, 20.412], [8.27, 8.584, 24.141], [1.457, 9.891, 16.834], [3.017, 9.733, 24.563], [1.265, 2.083, 22.553], [4.767, 3.332, 24.137], [10.02, 9.731, 24.566], [10.016, 7.289, 24.519], [4.056, 7.735, 20.487], [10.018, 5.922, 23.045], [1.144, 1.685, 20.279], [1.267, 3.334, 24.139], [6.52, 0.669, 23.035], [3.017, 5.922, 23.044], [8.395, 1.234, 16.701], [3.234, 9.148, 16.812], [8.298, 1.157, 18.853], [7.373, 3.71, 19.437], [7.996, 4.372, 17.516], [5.677, 5.133, 19.298], [4.72, 1.82, 20.328], [6.518, 4.48, 24.564], [6.502, 6.012, 20.938], [8.623, 9.023, 19.407], [8.067, 6.211, 18.685], [4.494, 3.628, 19.712], [10.018, 4.479, 24.567], [6.855, 10.204, 19.194], [3.016, 4.48, 24.566], [6.108, 8.571, 20.143], [9.466, 1.324, 12.166], [1.22, 1.013, 13.552], [1.255, 5.388, 19.542], [8.47, 7.932, 16.681], [7.688, 9.695, 12.901], [7.144, 10.105, 17.182], [10.226, 3.19, 20.47], [4.036, 6.54, 13.744], [4.884, 0.38, 16.046], [3.919, 6.794, 16.343], [2.197, 5.286, 12.609], [1.782, 2.839, 18.755], [0.732, 6.4, 14.766], [7.904, 0.885, 14.764], [8.162, 3.22, 13.909]]}, "structure_after_r2SCAN": {"cell_angstrom": [10.5, 10.5, 30.0], "elements": "O Si O O O O Si O O O Si O O Si O O Si Si Si O O Si O O O Si Si O Si O O O Si O O Si Si O O Si O Si O Si O O O O Si Si O O Si O O Si O O Si O O O O O O O Si O O O Si O O O Hf O O O O O Hf O O Hf O O Hf O O O Hf O O O Hf O O O Hf O Hf O O O O O O O O O O O Hf O O Hf Hf Hf O O Hf O O Hf Hf Hf Hf Hf Hf Hf O O O Hf Hf Hf O O O O O O Hf O O O Ba Ba Ba Ba O O O Ba Ba Ba O O O Ba", "tags": "0100100010110011011101001011001101001001100010000001001000010111011011111122122211121122122121122121112221121222221121222221212221111111211112121111111111111111", "positions_angstrom": [[7.891, 5.193, 6.572], [9.24, 2.041, 10.761], [6.822, 0.282, 8.302], [1.609, 0.13, 8.252], [1.877, 1.686, 10.489], [0.536, 1.276, 6.131], [8.693, 3.921, 7.236], [8.406, 7.182, 8.273], [4.256, 8.6, 12.075], [0.491, 7.145, 8.166], [8.644, 4.913, 10.235], [7.784, 1.756, 10.112], [2.058, 3.404, 5.622], [9.74, 7.282, 9.212], [9.74, 6.093, 10.32], [6.787, 8.412, 10.087], [4.563, 2.6, 8.511], [0.278, 7.829, 14.025], [1.195, 8.193, 10.986], [7.212, 5.62, 10.449], [5.439, 8.671, 8.005], [0.134, 4.959, 15.388], [3.94, 5.146, 5.483], [1.858, 6.798, 5.893], [1.998, 9.556, 11.196], [4.308, 0.776, 6.182], [6.254, 6.944, 10.686], [9.103, 5.27, 15.877], [6.03, 9.64, 9.156], [7.02, 7.79, 6.099], [5.605, 8.57, 14.398], [3.693, 0.619, 11.908], [7.302, 1.797, 8.568], [10.282, 8.505, 10.153], [4.41, 7.724, 5.738], [0.564, 7.515, 6.569], [4.99, 7.685, 13.215], [9.622, 7.086, 5.941], [4.414, 2.258, 5.433], [3.266, 2.044, 11.279], [9.209, 8.046, 14.044], [1.221, 1.483, 9.055], [6.127, 2.892, 8.608], [3.434, 6.524, 6.219], [4.796, 6.518, 10.089], [3.928, 3.719, 7.556], [5.436, 10.142, 5.825], [4.317, 1.161, 7.774], [8.194, 6.815, 6.693], [3.628, 3.622, 5.967], [8.135, 2.38, 7.284], [0.8, 7.632, 12.455], [0.884, 2.815, 6.551], [3.536, 6.479, 7.829], [10.151, 1.631, 9.469], [1.424, 10.497, 6.63], [8.848, 4.271, 8.797], [2.868, 0.084, 5.894], [5.616, 8.594, 6.388], [9.103, 3.685, 11.205], [0.703, 9.109, 6.312], [6.28, 7.098, 12.296], [2.976, 2.975, 12.51], [5.127, 10.378, 10.236], [10.112, 3.799, 6.463], [4.102, 2.701, 10.048], [3.492, 7.183, 9.342], [1.507, 2.741, 8.068], [3.53, 8.774, 9.506], [1.081, 9.0, 14.784], [3.723, 9.681, 10.99], [2.114, 6.935, 10.308], [1.219, 4.604, 16.559], [5.062, 0.616, 18.612], [9.95, 0.612, 22.883], [8.203, 9.996, 22.596], [2.239, 8.46, 19.949], [6.451, 9.674, 24.408], [8.201, 7.273, 22.404], [8.198, 2.023, 22.397], [0.969, 2.522, 16.895], [7.212, 2.804, 16.254], [6.547, 0.988, 20.732], [4.7, 8.527, 23.986], [9.98, 7.086, 20.414], [10.017, 0.45, 20.757], [1.199, 8.528, 23.989], [1.199, 4.75, 22.599], [10.324, 0.751, 16.177], [4.699, 9.997, 22.594], [8.199, 3.274, 23.983], [9.544, 2.954, 17.329], [8.2, 4.748, 22.597], [0.372, 8.332, 17.713], [7.966, 7.272, 20.191], [2.951, 1.981, 24.353], [2.954, 7.233, 24.361], [1.027, 0.198, 18.648], [6.45, 5.862, 22.888], [2.932, 0.965, 20.749], [0.277, 8.931, 19.62], [0.169, 3.673, 14.393], [4.698, 4.749, 22.598], [6.446, 7.234, 24.356], [6.449, 1.982, 24.351], [6.045, 5.026, 17.187], [2.288, 1.24, 16.015], [4.696, 7.274, 22.401], [3.135, 5.976, 20.847], [4.698, 2.023, 22.397], [9.946, 1.98, 24.356], [1.199, 9.998, 22.596], [2.949, 0.612, 22.882], [1.196, 7.276, 22.407], [4.408, 6.619, 18.704], [8.399, 2.281, 20.278], [8.201, 8.526, 23.987], [1.445, 9.832, 16.755], [2.948, 9.674, 24.409], [1.196, 2.025, 22.399], [4.698, 3.274, 23.983], [9.951, 9.673, 24.412], [9.947, 7.231, 24.365], [4.015, 7.66, 20.341], [9.949, 5.864, 22.891], [1.083, 1.632, 20.162], [1.198, 3.276, 23.985], [6.452, 0.611, 22.881], [2.948, 5.864, 22.89], [8.381, 1.176, 16.573], [3.22, 9.111, 16.718], [8.261, 1.104, 18.709], [7.332, 3.652, 19.289], [7.946, 4.312, 17.39], [5.624, 5.055, 19.146], [4.663, 1.746, 20.18], [6.449, 4.422, 24.411], [6.431, 5.952, 20.776], [8.582, 8.957, 19.254], [8.02, 6.144, 18.538], [4.453, 3.542, 19.539], [9.949, 4.421, 24.413], [6.822, 10.149, 19.048], [2.948, 4.422, 24.413], [6.069, 8.511, 19.991], [9.462, 1.288, 12.122], [1.159, 1.014, 13.556], [1.191, 5.335, 19.427], [8.457, 7.869, 16.59], [7.679, 9.669, 12.856], [7.13, 10.052, 17.031], [10.157, 3.132, 20.314], [4.056, 6.466, 13.656], [4.854, 0.375, 15.953], [3.842, 6.738, 16.249], [2.169, 5.258, 12.547], [1.746, 2.793, 18.65], [0.713, 6.335, 14.642], [7.891, 0.874, 14.621], [8.058, 3.23, 13.835]]}, "run_times": ["melt and quench of 2 cells with the learned potential PET-MAD, 64 runs (160 atoms): 2,282 to 7,462 s each on 4 vCPUs (AMD EPYC, Intel Xeon).", "r²SCAN relaxation, 126 runs (160 atoms): 100 to 864 s each on 16 vCPUs (AMD EPYC, Intel Xeon).", "HSE06 single point, 4 runs (160 atoms): 441 to 710 s each on 16 vCPUs (AMD EPYC, Intel Xeon)."]}